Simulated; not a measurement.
{"formula": "CaSbO3", "space_group": "R3", "property": "refractive index and optical absorption", "method": {"name": "r²SCAN by independent particles, moved to HSE06's gap, without excitons, local fields, phonons or spin–orbit coupling", "program": "dft", "known_error": "In our tests on 54 crystals with direct gaps over 1.2 eV, it missed the refractive index measured below the gap by 3% on average, while Abbe numbers were about a quarter too high, and absorption near the edge was often only half the measured."}, "notes": ["If p, d or f levels of Sb form a band edge, spin–orbit coupling mixes them, which can brighten a weak or forbidden transition, though not one that parity forbids, and can shrink the spread between polarisations.", "The onsets share the error of HSE06's gap. In our tests on 31 oxides and halides of Zn, Cd, Ga, In, Ge, Sn or Sb, HSE06's gap was nearly always narrower than the measured one, by 0.55 eV on average.", "Coordinates of k are in the reciprocal axes of the conventional cell.", "The remaining notes are on the crystal's structure and ground state.", "The gap in r²SCAN is typically 20 to 30% too narrow, by our tests."], "values": {"refractive_index_at_long_wavelengths": 2.06, "electronic_permittivity": 4.25, "refractive_index_at_589_nm": 2.13, "refractive_index_at_589_nm_by_polarisation": {"across c": 2.17, "along c": 2.06}, "birefringence_at_long_wavelengths": 0.098, "birefringence_at_589_nm": 0.104, "abbe_number": 19, "onset_of_direct_absorption_at_1_per_μm_eV": 3.56, "onset_above_band_gap_eV": 0.1, "onset_of_direct_absorption_at_10_per_μm_eV": 3.99, "direct_absorption_at_589_nm_per_μm": 0, "efficiency_of_an_ideal_solar_cell_0.5_μm_thick_by_direct_absorption_percent": 1.0}, "structure": {"cell": {"a": 5.702, "c": 14.846}, "sites": [["Ca", "3a", 0, 0, 0], ["Ca", "3a", 0, 0, 0.2727], ["Sb", "3a", 0, 0, 0.4851], ["Sb", "3a", 0, 0, 0.784], ["O", "9b", 0.0703, 0.7327, 0.5519], ["O", "9b", 0.0801, 0.3774, 0.069]], "relaxed_in": "r²SCAN", "starting_structure": "a calculated one from the Open Quantum Materials Database"}, "ground_state": {"method": "r²SCAN", "program": "dft", "energy_above_hull_meV_per_atom": 136, "magnetic_order": "none"}, "notes_on_the_results": {"notes": ["Every transition is moved up by 0.72 eV, which makes the least direct gap 3.55 eV, as in HSE06. The band gap in HSE06 is 3.46 eV, and without phonons nothing is absorbed between the two.", "The transition across r²SCAN's least direct gap, at the zone-boundary point k = (0, 0, 1.5), is weak: its Kane energy 2|p|²/m is 0.80 eV, as a mean over polarisations (0.00 across c and 2.4 along c). The first transition at that point whose mean Kane energy is 1 eV or more lies 1.84 eV higher.", "Some polarisation reaches 1 per μm at 3.55 eV, and at 3.86 eV all of them do, a spread of 0.31 eV. By axis, it is first reached at 3.86 eV across c and 3.55 eV along c.", "Up to 11 eV, the mean ε₂, smoothed by 0.1 eV, has 7 peaks, of which the lowest in energy and the most prominent are 3.4 at 4.3 eV, 3.8 at 5.7 eV, 5.7 at 6.8 eV and 4.8 at 8.4 eV."]}, "run_times": {"this_property": ["HSE06 single point with band energies (10 atoms, 4×4×4 k-mesh, bands at 1 k-point): 16 s on 16 vCPUs (AMD EPYC).", "r²SCAN single point with independent-particle optics (10 atoms, 5×5×5 k-mesh, 84 bands, k·p interpolation between the k-points): 25 s on 4 vCPUs (AMD EPYC).", "r²SCAN single point with independent-particle optics (10 atoms, 5×5×5 k-mesh, 1 k-point for the optics, 27 empty bands): 14 s on 4 vCPUs (AMD EPYC).", "Together these used 6.9 vCPU-minutes."]}}